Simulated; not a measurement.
{"formula": "RbNiCl3", "space_group": "P6_3/mmc", "property": "phonon spectrum", "method": {"name": "harmonic phonons by finite displacements in r²SCAN+U", "program": "The DFT code for the forces and phonopy 4.13 for the interpolation, with our own scripts for the force constants and sums", "known_error": "In our tests of r²SCAN on magnetic insulators, mostly with a U, the highest optical frequency at Γ, without any longitudinal shift, was typically 1% from the measured one and at worst 35% (17 crystals), and the entropy, which lacks the spins' part, up to 22% too low (4)."}, "notes": ["The force constants are from frozen waves at 6 distinct wavevectors, on a superlattice that is at least 11 Å across.", "Its magnetic state has less symmetry than its space group, as has any distortion that comes with it, which can split modes, and where it makes two kinds of one named point, the softer is listed.", "The LO–TO splitting is from Born charges and ε∞ found by perturbation theory with PBEsol+U, on the crystal as relaxed in PBEsol+U, with a U of 6.2 eV on Ni, so the longitudinal modes and the highest frequency are less sure than the rest.", "The sums over the modes are given whether or not the crystal survives to each temperature, and leave out anharmonicity, thermal expansion and the spins' part.", "An instability between the calculated wavevectors could be missed, as could a weak one to a uniform strain.", "The Debye temperature is that of a Debye spectrum with the same mean frequency, and can lie far from the usual one, which rests on the sound waves.", "The dispersion's lines are in the reciprocal axes of the conventional cell, and run from Γ up to the wave that doubles the primitive cell. A point with * is interpolated, which is least sure for the lowest branches, and can make a real mode imaginary. At ζ = 0 the longitudinal modes have their shift for that direction. The moments make some equivalent directions unlike. Each line is only one of those, and its indices don't say which.", "The remaining notes are on the crystal's structure and ground state.", "In our tests on five chlorides and bromides, the gap in r²SCAN with a U was up to 1.5 eV too narrow.", "r²SCAN+U can choose the wrong magnetic order, or give one to a crystal that really has none."], "caution": "Some of these results are doubtful; see the notes after them.", "values": {"has_imaginary_modes": null, "highest_frequency_cm-1": 286, "optical_frequencies_at_gamma_cm-1": [41, 43, 54, 59, 59, 68, 68, 124, 132, 133, 134, 134, 137, 137, 174, 174, 188, 194, 195, 196, 199, 199, 232, 253, 253, 273, 286], "frequencies_at_zone_boundary_cm-1": {"M": [11, 37, 40, 40, 47, 60, 70, 71, 73, 80, 131, 132, 135, 135, 135, 139, 149, 169, 175, 185, 191, 192, 199, 202, 210, 231, 254, 268, 270, 283], "L": [40, 40, 53, 53, 64, 64, 73, 73, 83, 83, 107, 107, 127, 127, 150, 150, 155, 155, 180, 180, 187, 187, 229, 229, 239, 239, 244, 244, 262, 262], "A": [45, 45, 45, 45, 47, 47, 74, 74, 74, 74, 97, 97, 130, 130, 152, 152, 152, 152, 180, 180, 180, 180, 231, 231, 231, 231, 250, 250, 276, 276]}, "dispersion_cm-1": {"(ζ, 0, 0)": {"ζ = 0": [0, 0, 0, 41, 43, 54, 59, 59, 68, 92, 124, 132, 133, 134, 135, 137, 137, 174, 176, 188, 194, 195, 195, 199, 199, 232, 253, 273, 278, 286], "ζ = 1/4*": [8, 25, 39, 42, 44, 53, 59, 63, 72, 89, 127, 132, 134, 135, 135, 138, 143, 171, 176, 186, 193, 193, 199, 200, 202, 231, 254, 269, 278, 282], "ζ = 1/2": [11, 37, 40, 40, 47, 60, 70, 71, 73, 80, 131, 132, 135, 135, 135, 139, 149, 169, 175, 185, 191, 192, 199, 202, 210, 231, 254, 268, 270, 283]}, "(ζ, ζ, 0)": {"ζ = 0": [0, 0, 0, 41, 43, 54, 59, 59, 68, 92, 124, 132, 133, 134, 135, 137, 137, 174, 176, 188, 194, 195, 195, 199, 199, 232, 253, 273, 278, 286], "ζ = 1/3*": [11, 38, 38, 47, 56, 56, 70, 70, 75, 78, 131, 134, 134, 135, 135, 144, 144, 172, 172, 184, 192, 199, 199, 201, 201, 230, 267, 270, 270, 271], "ζ = 1/2": [11, 37, 40, 40, 47, 60, 70, 71, 73, 80, 131, 132, 135, 135, 135, 139, 149, 169, 175, 185, 191, 192, 199, 202, 210, 231, 254, 268, 270, 283]}, "(0, 0, ζ)": {"ζ = 0": [0, 0, 0, 43, 54, 59, 59, 59, 68, 68, 124, 132, 133, 134, 135, 137, 137, 173, 174, 188, 195, 195, 199, 199, 232, 253, 253, 253, 273, 286], "ζ = 1/4*": [19, 19, 44, 44, 56, 56, 68, 68, 70, 78, 102, 102, 117, 138, 138, 162, 162, 171, 177, 177, 178, 178, 214, 215, 239, 247, 247, 254, 272, 283], "ζ = 1/2": [45, 45, 45, 45, 47, 47, 74, 74, 74, 74, 97, 97, 130, 130, 152, 152, 152, 152, 180, 180, 180, 180, 231, 231, 231, 231, 250, 250, 276, 276]}}, "density_of_states": {"bin_width_cm-1": 20, "percent_of_modes": [1, 5, 13, 11, 5, 4, 8, 9, 10, 8, 5, 7, 6, 8, 1]}, "mean_frequency_cm-1": 145, "mean_frequency_by_element_cm-1": {"Rb": 55, "Ni": 170, "Cl": 166}, "debye_temperature_of_the_mean_frequency_K": 278, "widest_gap_cm-1": 0, "zero_point_energy_meV_per_atom": 26.9, "vibrational_free_energy_meV_per_atom": {"50 K": 26, "100 K": 20, "200 K": -4, "298 K": -39, "600 K": -191, "1000 K": -451}, "vibrational_entropy_J_per_K_mol_atoms": {"50 K": 6.4, "100 K": 15.7, "200 K": 29.7, "298 K": 39.0, "600 K": 55.9, "1000 K": 68.6}, "isochoric_heat_capacity_J_per_K_mol_atoms": {"50 K": 9.6, "100 K": 17.2, "200 K": 22.4, "298 K": 23.7, "600 K": 24.6, "1000 K": 24.8}, "isochoric_specific_heat_at_298_K_J_per_g_K": 0.473, "mean_on_site_force_constant_N_per_m": {"Rb": 17, "Ni": 118, "Cl": 66}, "rms_displacement_along_one_axis_at_298_K_Å": null, "rms_displacement_along_one_axis_at_0_K_Å": null, "rms_displacement_by_axis_at_298_K_Å": null}, "structure": {"cell": {"a": 6.997, "c": 5.928}, "sites": [["Rb", "2c", "1/3", "2/3", 0.25], ["Ni", "2a", 0, 0, 0], ["Cl", "6h", 0.8425, 0.685, 0.25]], "relaxed_in": "r²SCAN+U (U = 2.4 eV on Ni)", "starting_structure": "a measured one from the Crystallography Open Database"}, "ground_state": {"method": "r²SCAN+U", "program": "dft", "energy_above_hull_meV_per_atom": 0, "magnetic_order": "antiferromagnetic"}, "notes_on_the_results": {"notes": ["The mode of 11 cm⁻¹ at M is within the calculation's noise of zero, and so might be imaginary.", "The optical frequencies at Γ are without the shift of the longitudinal modes, which takes none above the highest.", "The zone's boundary is listed only where a wave doubles the cell. The softest mode there has 63% of its kinetic energy on Cl and 34% on Ni, and moves the atoms mostly along c.", "The spectrum has no gap wider than 6 cm⁻¹.", "A mode at Γ or on the zone's boundary is too soft, beside the calculation's noise, to be sure of its frequency or that it's real, so the displacements are unsettled and may be far off, and the sums at 50 to 200 K are less sure than the rest.", "The forces are those of its calculated antiferromagnetic order at 0 K."]}, "run_times": {"this_property": ["r²SCAN+U single point (20 atoms, 32 k-points, spin-polarised): 37 s on 4 vCPUs (AMD EPYC).", "r²SCAN+U single point, 47 runs (spin-polarised): from 13 s (20 atoms, 32 k-points) to 54 s (40 atoms, 16 k-points) on 16 vCPUs (AMD EPYC), summing to 23 min.", "PBEsol+U single point (20 atoms, 24 k-points, spin-polarised): 19 s on 4 vCPUs (AMD EPYC).", "PBEsol+U single point (20 atoms, 80 k-points, spin-polarised): 12 s on 16 vCPUs (AMD EPYC).", "PBEsol+U relaxation (20 atoms, 24 k-points, spin-polarised, 5 steps): 14 s on 16 vCPUs (AMD EPYC).", "PBEsol+U single point with band energies, 2 runs (20 atoms, 80 k-points, spin-polarised): 18 s (bands at 36 k-points) and 26 s (bands at 58 k-points) on 16 vCPUs (AMD EPYC).", "PBEsol+U DFPT permittivity and Born charges with their ground state (20 atoms, 24 k-points, 96-point k-mesh for the field's response in a reduced basis, spin-polarised): 3.5 min on 16 vCPUs (AMD EPYC).", "phonopy, phonon spectrum and thermal properties from given force constants (10 atoms): 2 s on 4 vCPUs (AMD EPYC).", "phonopy, phonon density of states from given force constants (10 atoms): 1 s on 4 vCPUs (AMD EPYC).", "phonopy, phonon dispersion from given force constants (10 atoms): 2 s on 4 vCPUs (AMD EPYC).", "Together these used 7.5 vCPU-hours."]}}